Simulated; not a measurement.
{"material": "amorphous SiO₂/largely crystalline HfO₂ with an oxide layer of 50% Mg and 50% Sc, at 10.9×10¹⁴ cations/cm²", "family": "thinner and thicker dipole layers between amorphous silica and largely crystalline hafnia", "design": {"dopant": "Sc", "codopant": "Mg", "share": 50, "cations": 12}, "added_cations_1e14_per_cm2": {"Mg": 5.44, "Sc": 5.44}, "method": "Learned potentials made this structure. NEP89 quenched the two films, and PET-MAD relaxed them, and then, with every mass set to 25 u, melted the middle of the stack at 5000 K, held it at 3200 K for 4.5 ps, cooled it to 1400 K in 9 ps and then to 100 K, and relaxed it. r²SCAN at 500 eV (PAW, Γ point, dipole correction) then relaxed it for up to 12 steps, towards 0.12 eV/Å. Atoms tagged 0 stayed where the potentials put them, and those tagged 2 moved as one body. The undoped stacks' and crystalline oxides' values were calculated beforehand in the DFT code, with the same PAW files. A threshold shift is the vacuum step of a blank, which is the same stack with a layer of HfO₂, less this stack's. The blank's layer has as many cations as this one. What HSE06 adds to the blank is taken from a blank with eight. No cell was tested for whether bonds still join the silica to the hafnia.", "check_against_measurements": "At this dose the method failed its check. With La, Al and Y, mean shifts from the blank were 0.37 V off, where predicting no shift gives 0.29, though the three came out in the measured order. From the stack with no layer, which wasn't the check's zero, they were 0.20 V off. The measured values were interpolated or scaled from other doses, and the other elements and quantities are unchecked at this one. Measured with Mg alone, in other stacks: −0.2 V (Ritzenthaler et al., ICICDT 2015) and −0.5 V (Sato et al., VLSI Symposium 2008), both at unknown doses. Measured with Sc alone, in other stacks: −0.05 V for a whole film of its oxide, with fixed charge taken out (Adachi et al., ECS Transactions 11(4), 157, 2007).", "limits": "There is no silicon channel, gate metal or fixed charge, and the layer was put at the interface by hand. The potentials have no explicit long-range electrostatics. PET-MAD's energies favour large dipoles more than r²SCAN's do, so it probably exaggerates differences between layers. The slab's free faces can set its gap. The melt's height is fixed by an assumed volume for each oxide, which the added thickness mostly repeats.", "note": "This is one small glass. Its step scatters from glass to glass by 0.6 to 1.2 V, depending on the layer, so only the mean of many is a prediction. A state's shares are as the DFT code divides it among the atoms, and another division would give other shares.", "zero_of_the_shifts": "The blank only adds HfO₂ to HfO₂, which should shift nothing, yet its vacuum step lies 0.41 ± 0.05 V from that of the stack with no layer, for an unknown cause. So the zero of these shifts is unsure by about that much, and those from the blank were mostly more negative than the measured ones.", "threshold_shift_of_all_cells_V": {"mean": -0.558, "standard_error": 0.078, "cells": 127, "mean_from_the_stack_with_no_layer": -0.146}, "r2SCAN": {"vacuum_step_hafnia_less_silica_eV": -1.842, "slab_gap_eV": 3.906, "highest_filled_state_shares": {"O": 0.94, "Si": 0.04, "Hf": 0.0, "Mg": 0.01, "Sc": 0.0}, "lowest_empty_state_shares": {"O": 0.39, "Si": 0.0, "Hf": 0.39, "Mg": 0.01, "Sc": 0.21}, "threshold_shift_V": -0.14, "largest_force_left_eV_per_angstrom": 0.338, "dopants": {"Mg": {"effective_coordination_number": 4.24, "oxygen_bond_angstrom": 2.047, "share_of_its_oxygens_on_Si": 0.36, "share_of_its_oxygens_on_Hf": 0.64}, "Sc": {"effective_coordination_number": 4.78, "oxygen_bond_angstrom": 2.076, "share_of_its_oxygens_on_Si": 0.39, "share_of_its_oxygens_on_Hf": 0.65}}, "Si_O_Si_bridges": 41, "oxygens_on_one_Si": 14, "O_O_bonds": 0}, "structure_from_the_learned_potentials": {"cell_angstrom": [10.5, 10.5, 29.0], "elements": "O O O O Si O Si O O O O O Si O O Si Si Si O Si Si O O O Si O Si O O Si O O O Si O O O O O Si Si O O Si O O O O O Si Si O O O O O O Si Si O Si O O O Si Si O O Si O O Si O O Hf Hf O O O O O O O O O Hf Hf O Hf O Hf Hf Hf Hf O O Hf O Hf O O O O O O O O Hf Hf O Hf Hf Hf O O O Hf O O O O O O Hf O Hf O O O O O O Hf Hf O O O Hf O O O O Hf Hf O O O Mg O O Mg O Sc Mg O O Mg O Sc Sc Sc O O Mg O Sc Sc O O Mg O", "tags": "101100001101111010111001000011101101111100010001011101000000111001010010112112121122211212111222212212111212222211222221211211111212212111122212111111111111111111111111111", "positions_angstrom": [[4.218, 8.159, 10.319], [8.443, 6.073, 7.669], [4.927, 1.88, 16.111], [5.466, 9.902, 11.789], [9.724, 2.888, 8.15], [2.887, 0.908, 7.855], [4.263, 3.494, 6.822], [10.034, 6.24, 5.659], [0.825, 9.107, 9.926], [4.172, 2.25, 12.525], [4.219, 4.968, 6.156], [10.064, 6.521, 10.181], [3.502, 1.808, 9.084], [4.974, 5.713, 9.986], [0.904, 5.598, 12.271], [7.697, 0.242, 5.68], [2.655, 2.012, 11.944], [8.454, 5.959, 6.036], [6.883, 1.615, 11.121], [0.901, 6.797, 11.099], [6.403, 5.896, 10.781], [3.634, 6.554, 8.017], [2.22, 6.694, 5.853], [1.632, 8.287, 14.921], [1.938, 1.7, 6.768], [7.77, 4.581, 5.445], [6.352, 8.117, 5.94], [4.83, 7.526, 5.795], [7.715, 5.366, 9.98], [5.92, 0.373, 10.581], [1.993, 0.654, 12.403], [3.028, 2.708, 6.066], [8.897, 8.763, 8.791], [9.08, 5.656, 9.137], [8.655, 2.882, 6.963], [9.119, 1.958, 9.384], [6.599, 7.484, 11.101], [0.828, 8.111, 12.202], [2.518, 2.143, 10.313], [8.58, 1.832, 10.914], [7.491, 9.409, 8.323], [9.236, 10.458, 5.236], [0.541, 7.594, 7.754], [0.467, 8.367, 13.79], [6.641, 9.567, 5.207], [3.904, 3.24, 8.415], [10.012, 4.357, 8.785], [6.822, 9.965, 9.643], [6.643, 8.289, 7.522], [3.759, 6.753, 9.624], [8.776, 6.324, 14.918], [8.559, 5.015, 14.052], [7.672, 0.173, 7.314], [1.034, 4.668, 14.627], [0.144, 10.117, 7.521], [0.609, 8.67, 5.352], [5.844, 3.1, 6.651], [0.024, 8.908, 8.602], [0.727, 7.261, 6.153], [7.322, 1.73, 5.128], [1.945, 4.756, 13.289], [1.763, 3.278, 12.573], [2.277, 6.517, 10.298], [1.306, 0.767, 5.596], [0.179, 10.134, 5.891], [5.242, 8.282, 11.621], [0.671, 2.4, 7.569], [8.679, 3.191, 11.747], [3.73, 6.478, 6.42], [7.495, 7.1, 5.394], [4.763, 1.03, 9.703], [7.357, 3.101, 6.034], [7.821, 7.502, 18.39], [4.863, 0.428, 18.283], [7.48, 7.135, 23.444], [3.792, 5.374, 18.324], [7.633, 5.213, 19.875], [8.628, 1.885, 23.872], [10.394, 1.288, 16.545], [8.954, 3.636, 22.059], [9.97, 3.606, 18.261], [10.36, 5.404, 20.175], [3.378, 5.381, 23.87], [0.981, 3.632, 21.866], [0.942, 8.884, 23.825], [9.03, 1.792, 18.064], [6.162, 3.668, 16.314], [8.63, 8.883, 23.872], [6.372, 7.067, 16.848], [6.229, 3.637, 21.859], [1.205, 10.473, 15.866], [3.339, 1.878, 17.592], [1.317, 7.16, 19.807], [7.481, 3.635, 23.446], [3.384, 8.888, 23.868], [6.188, 8.886, 23.813], [4.82, 8.887, 22.339], [10.44, 7.105, 18.34], [10.072, 8.885, 22.35], [3.383, 1.885, 23.868], [7.485, 2.217, 16.803], [3.7, 3.635, 22.051], [7.681, 10.342, 18.18], [5.319, 9.06, 20.044], [2.468, 8.87, 19.675], [3.704, 7.136, 22.059], [2.129, 1.856, 19.282], [4.82, 1.887, 22.339], [7.484, 0.134, 23.445], [0.939, 1.886, 23.827], [10.071, 1.886, 22.351], [2.233, 3.634, 23.449], [6.269, 0.406, 19.74], [5.027, 3.587, 18.1], [8.953, 7.138, 22.054], [6.183, 5.386, 23.816], [2.233, 7.135, 23.45], [6.23, 7.134, 21.857], [0.982, 7.138, 21.865], [2.417, 5.423, 19.797], [3.703, 0.138, 22.052], [5.506, 8.893, 16.694], [0.025, 9.099, 16.866], [2.238, 0.134, 23.451], [0.068, 9.946, 13.989], [9.033, 5.529, 18.471], [9.904, 2.442, 14.267], [2.338, 1.841, 15.657], [5.137, 1.968, 20.302], [0.936, 5.389, 23.817], [9.599, 6.072, 16.32], [8.626, 5.388, 23.869], [4.817, 5.384, 22.341], [4.044, 8.948, 18.325], [6.187, 1.888, 23.812], [5.024, 7.058, 18.443], [2.459, 3.857, 17.663], [6.307, 3.69, 19.805], [10.256, 8.672, 20.259], [8.956, 0.135, 22.06], [0.982, 0.134, 21.87], [6.231, 0.134, 21.859], [9.344, 9.042, 18.511], [10.067, 5.388, 22.345], [9.307, 0.616, 11.714], [7.291, 6.986, 15.069], [4.812, 7.547, 12.974], [6.399, 6.904, 19.922], [4.98, 5.239, 20.169], [5.739, 3.678, 14.355], [4.0, 2.465, 14.478], [7.344, 5.044, 17.274], [5.261, 5.817, 13.868], [1.404, 0.081, 19.882], [2.534, 7.031, 17.707], [10.079, 0.415, 19.092], [0.696, 3.029, 15.709], [6.187, 5.043, 12.137], [9.01, 0.777, 13.837], [0.896, 7.181, 16.509], [6.39, 0.342, 16.385], [2.646, 10.292, 17.266], [5.033, 5.632, 16.162], [0.641, 10.165, 11.493], [9.738, 7.413, 14.162], [9.862, 3.979, 13.097], [1.279, 3.76, 19.501], [7.652, 2.089, 19.625], [7.412, 0.276, 14.768], [6.025, 3.125, 12.423], [3.446, 5.126, 13.549]]}, "structure_after_r2SCAN": {"cell_angstrom": [10.5, 10.5, 29.0], "elements": "O O O O Si O Si O O O O O Si O O Si Si Si O Si Si O O O Si O Si O O Si O O O Si O O O O O Si Si O O Si O O O O O Si Si O O O O O O Si Si O Si O O O Si Si O O Si O O Si O O Hf Hf O O O O O O O O O Hf Hf O Hf O Hf Hf Hf Hf O O Hf O Hf O O O O O O O O Hf Hf O Hf Hf Hf O O O Hf O O O O O O Hf O Hf O O O O O O Hf Hf O O O Hf O O O O Hf Hf O O O Mg O O Mg O Sc Mg O O Mg O Sc Sc Sc O O Mg O Sc Sc O O Mg O", "tags": "101100001101111010111001000011101101111100010001011101000000111001010010112112121122211212111222212212111212222211222221211211111212212111122212111111111111111111111111111", "positions_angstrom": [[4.107, 7.985, 10.435], [8.443, 6.073, 7.669], [5.077, 1.386, 15.763], [5.368, 9.816, 11.772], [9.724, 2.888, 8.15], [2.887, 0.908, 7.855], [4.263, 3.494, 6.822], [10.034, 6.24, 5.659], [0.809, 9.191, 9.914], [4.296, 2.167, 12.283], [4.219, 4.968, 6.156], [10.066, 6.459, 10.155], [3.482, 1.813, 9.072], [5.008, 5.617, 9.905], [0.905, 5.295, 12.181], [7.697, 0.242, 5.68], [2.744, 1.94, 11.863], [8.454, 5.959, 6.036], [6.904, 1.414, 11.053], [0.937, 6.506, 11.024], [6.408, 5.851, 10.722], [3.634, 6.554, 8.017], [2.22, 6.694, 5.853], [1.852, 8.034, 14.678], [1.938, 1.7, 6.768], [7.77, 4.581, 5.445], [6.352, 8.117, 5.94], [4.83, 7.526, 5.795], [7.717, 5.321, 9.94], [5.838, 0.265, 10.559], [2.166, 0.554, 12.346], [3.028, 2.708, 6.066], [8.893, 8.773, 8.808], [9.066, 5.636, 9.113], [8.655, 2.882, 6.963], [9.14, 1.916, 9.363], [6.562, 7.436, 11.046], [0.971, 7.803, 12.055], [2.458, 2.182, 10.274], [8.563, 1.714, 10.874], [7.491, 9.409, 8.323], [9.236, 10.458, 5.236], [0.541, 7.594, 7.754], [0.639, 8.112, 13.601], [6.641, 9.567, 5.207], [3.904, 3.24, 8.415], [10.012, 4.357, 8.785], [6.698, 9.841, 9.61], [6.643, 8.289, 7.522], [3.754, 6.618, 9.62], [8.868, 6.042, 14.638], [8.732, 4.946, 13.523], [7.672, 0.173, 7.314], [1.359, 4.744, 14.732], [0.144, 10.117, 7.521], [0.609, 8.67, 5.352], [5.844, 3.1, 6.651], [0.024, 8.908, 8.602], [0.727, 7.261, 6.153], [7.322, 1.73, 5.128], [2.05, 4.662, 13.262], [1.883, 3.104, 12.735], [2.274, 6.216, 10.195], [1.306, 0.767, 5.596], [0.179, 10.134, 5.891], [5.215, 8.185, 11.652], [0.671, 2.4, 7.569], [8.455, 3.121, 11.64], [3.73, 6.478, 6.42], [7.495, 7.1, 5.394], [4.709, 0.998, 9.704], [7.357, 3.101, 6.034], [7.984, 7.046, 18.09], [5.093, 0.014, 17.95], [7.745, 6.691, 23.065], [3.953, 4.944, 17.948], [7.922, 4.794, 19.688], [8.892, 1.442, 23.493], [10.342, 0.704, 15.995], [9.219, 3.193, 21.68], [10.199, 3.141, 17.765], [10.607, 4.911, 19.786], [3.642, 4.938, 23.49], [1.245, 3.189, 21.487], [1.206, 8.441, 23.446], [9.204, 1.332, 17.647], [6.266, 3.176, 16.039], [8.894, 8.44, 23.493], [6.506, 6.655, 16.646], [6.493, 3.194, 21.48], [1.421, 10.022, 15.619], [3.521, 1.476, 17.334], [1.526, 6.692, 19.39], [7.745, 3.192, 23.066], [3.648, 8.445, 23.489], [6.452, 8.443, 23.434], [5.084, 8.444, 21.96], [10.592, 6.609, 17.962], [10.336, 8.442, 21.971], [3.647, 1.442, 23.489], [7.644, 1.765, 16.395], [3.964, 3.192, 21.672], [7.883, 9.899, 17.815], [5.541, 8.67, 19.712], [2.673, 8.39, 19.337], [3.968, 6.692, 21.68], [2.316, 1.429, 18.99], [5.084, 1.444, 21.959], [7.748, -0.31, 23.066], [1.203, 1.443, 23.448], [10.336, 1.443, 21.972], [2.498, 3.19, 23.07], [6.513, 0.002, 19.382], [5.085, 3.06, 17.765], [9.217, 6.695, 21.675], [6.447, 4.942, 23.437], [2.498, 6.692, 23.07], [6.494, 6.69, 21.478], [1.246, 6.694, 21.486], [2.656, 4.982, 19.494], [3.967, -0.306, 21.673], [5.65, 8.44, 16.402], [0.24, 8.631, 16.568], [2.502, -0.309, 23.071], [0.252, 9.689, 13.691], [9.207, 5.042, 18.174], [10.0, 2.478, 14.232], [2.425, 1.458, 15.489], [5.404, 1.564, 19.93], [1.2, 4.946, 23.438], [9.538, 5.571, 16.048], [8.89, 4.944, 23.489], [5.081, 4.941, 21.962], [4.254, 8.575, 18.049], [6.452, 1.444, 23.433], [5.133, 6.668, 18.191], [2.566, 3.439, 17.333], [6.558, 3.306, 19.387], [10.49, 8.242, 19.868], [9.22, -0.308, 21.68], [1.246, -0.309, 21.49], [6.495, -0.309, 21.48], [9.544, 8.581, 18.146], [10.332, 4.945, 21.965], [9.45, 0.689, 11.757], [7.366, 6.638, 14.839], [4.936, 7.488, 13.054], [6.625, 6.432, 19.589], [5.235, 4.796, 19.778], [5.814, 3.381, 14.139], [4.119, 1.967, 14.207], [7.336, 4.465, 17.268], [5.314, 5.663, 13.754], [1.6, -0.389, 19.493], [2.621, 6.498, 17.35], [10.305, -0.014, 18.654], [0.897, 2.879, 15.659], [6.216, 4.984, 12.062], [9.268, 0.637, 14.02], [1.01, 6.602, 16.082], [6.53, -0.135, 16.043], [2.814, 9.898, 17.058], [5.154, 5.232, 15.97], [0.682, 10.143, 11.534], [9.968, 7.181, 14.184], [9.947, 3.699, 12.767], [1.493, 3.342, 19.195], [7.89, 1.685, 19.21], [7.624, -0.189, 14.5], [6.243, 3.045, 12.229], [3.513, 5.162, 13.193]]}, "run_times": ["melt and quench of 2 cells with the learned potential PET-MAD, 64 runs (171 atoms): 2,186 to 6,576 s each on 4 vCPUs (AMD EPYC, Intel Xeon).", "r²SCAN relaxation, 127 runs (171 atoms): 106 to 808 s each on 16 vCPUs (AMD EPYC, Intel Xeon).", "HSE06 single point, 4 runs (171 atoms): 643 to 748 s each on 16 vCPUs (AMD EPYC)."]}